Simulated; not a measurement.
{"formula": "NaGaH3", "space_group": "P2_1/c", "property": "band gap", "method": {"name": "HSE06, without phonons or spin–orbit coupling, but for the values that name the coupling", "program": "dft", "known_error": "In our tests on crystals other than halides to which it gave 4 to 6 eV, HSE06 missed 14 measured band gaps by 0.4 eV on average, nearly always too narrow, and 28 edges of absorption by as much, either way."}, "notes": ["HSE06's band edges were sought on its k-mesh, at points where the ground state's bands lie at or near their edges, and where its own levels pointed to a narrower gap. So a place that symmetry doesn't fix is usually taken from those bands, and is only rough.", "Coordinates of k are in the reciprocal axes of the conventional cell."], "values": {"band_gap_eV": 4.34, "gap_type": "indirect", "valence_top_at": "zone-boundary point k = (0.5, 0, 0)", "conduction_bottom_at": "near k = (0, 0.48, 0)", "least_direct_gap_eV": 4.63, "least_direct_gap_at": "near k = (0.37, 0, 0.23)", "band_gap_with_spin_orbit_eV": 4.34}, "structure": {"cell": {"a": 5.919, "b": 4.987, "c": 10.027, "beta": 106.56}, "sites": [["Na", "4e", 0.2054, 0.1375, 0.1738], ["Ga", "4e", 0.3404, 0.636, 0.4264], ["H", "4e", 0.1559, 0.0268, 0.8033], ["H", "4e", 0.1647, 0.7374, 0.0051], ["H", "4e", 0.4322, 0.6295, 0.8462]], "relaxed_in": "r²SCAN", "starting_structure": "a calculated one from the Alexandria database"}, "ground_state": {"method": "r²SCAN", "program": "dft", "energy_above_hull_meV_per_atom": 8, "band_gap_eV": 3.9, "magnetic_order": "none"}, "notes_on_the_results": {"notes": ["Spin–orbit coupling doesn't change the gap in r²SCAN on this structure, and so is taken not to change HSE06's."]}, "run_times": {"this_property": ["HSE06 single point with band energies (20 atoms, 24 k-points, bands at 7 k-points): 12 s on 16 vCPUs (AMD EPYC).", "r²SCAN+SOC single point with band energies (20 atoms, 36 k-points, with a search for the band edges over many further k-points): 7 s on 16 vCPUs (Intel Xeon).", "Together these used 5.1 vCPU-minutes.", "Of these, the runs added for a study of the band edges with spin–orbit coupling (methods run: r²SCAN+SOC) used 1.9 vCPU-minutes.", "A calculation may also rest on runs that weren't added for it."]}}